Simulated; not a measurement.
{"formula": "La2SnO2S3", "space_group": "Pnma", "property": "Seebeck coefficient against doping and temperature", "of": {"carriers": "holes"}, "method": {"name": "Boltzmann equation at a constant relaxation time, on HSE06's bands with spin–orbit coupling, as our own script fitted them to its levels and r²SCAN's", "program": "The DFT code and BoltzTraP2 26.3.1", "known_error": "In our only tests with gaps over 1 eV in r²SCAN, on three oxides and TiCoSb, whose gaps reach 2.2 eV, it fell short of all 14 measured coefficients, typically by a third. Our checks add no k-points between the lines that a note describes, so a value can occasionally be off by several times what they show, above all where many bands cross near an edge, as in a supercell."}, "notes": ["Each mass is that of one parabolic band with as many holes and the same conductivity or Seebeck coefficient.", "The values without an axis are for grains of all orientations side by side.", "While one sign of carrier conducts, the coefficient depends on how the relaxation time changes with energy, and not on its length. The second set of values has scattering in proportion to the density of states, which in doped crystals missed measurements by more, nearly always falling short, and sometimes had the wrong sign.", "Doping only moves the Fermi level in the static crystal's bands, which is crude at 10²¹ per cm³. Phonon drag and polarons are left out, and whether the crystal can be so doped or so heated isn't calculated.", "The remaining notes are on the crystal's structure and ground state.", "The gap in r²SCAN is typically 20 to 30% too narrow, by our tests."], "structure": {"cell": {"a": 5.895, "b": 19.171, "c": 5.882}, "sites": [["La", "8d", 0.2479, 0.063, 0.0019], ["Sn", "4c", 0.3462, 0.25, 0.4294], ["O", "8d", 0.0007, 0.0004, 0.7487], ["S", "4c", 0.2573, 0.25, 0.0186], ["S", "8d", 0.2437, 0.1339, 0.5128]], "relaxed_in": "r²SCAN", "starting_structure": "a calculated one from the Materials Project"}, "values": {"net_doping_per_cm3": [1e+18, 1e+19, 1e+20, 1e+21], "seebeck_coefficient_microvolt_per_K": {"300 K": [477, 285, 134, 80], "600 K": [633, 437, 257, 129], "900 K": [720, 523, 330, 163]}, "seebeck_coefficient_with_scattering_by_density_of_states_microvolt_per_K": {"300 K": [397, 204, 46, 31], "600 K": [516, 320, 137, 40], "900 K": [599, 401, 210, 66]}, "seebeck_coefficient_by_axis_microvolt_per_K": {"a": {"300 K": [486, 295, 146, 80], "600 K": [643, 447, 264, 126], "900 K": [723, 526, 332, 160]}, "b": {"300 K": [466, 272, 110, null], "600 K": [624, 428, null, null], "900 K": [null, null, null, null]}, "c": {"300 K": [476, 284, 134, 76], "600 K": [629, 433, 252, 120], "900 K": [711, 514, 321, 152]}}, "conductivity_over_relaxation_time_1e18_per_ohm_m_s": {"300 K": [0.024, 0.23, 1.7, 11], "600 K": [0.015, 0.15, 1.3, 10], "900 K": [0.011, 0.11, 1.1, 8.8]}, "conductivity_over_relaxation_time_by_axis_1e18_per_ohm_m_s": {"a": {"300 K": [0.024, 0.24, 1.9, 13], "600 K": [0.017, 0.17, 1.5, 12], "900 K": [0.013, 0.13, 1.2, 10]}, "b": {"300 K": [0.015, 0.15, 1.0, null], "600 K": [0.0085, 0.084, null, null], "900 K": [null, null, null, null]}, "c": {"300 K": [0.031, 0.3, 2.3, 14], "600 K": [0.019, 0.19, 1.7, 13], "900 K": [0.014, 0.14, 1.3, 11]}}, "fermi_level_below_the_valence_band_top_eV": {"300 K": [-0.08, -0.02, 0.06, 0.2], "600 K": [-0.24, -0.12, 0.01, 0.18], "900 K": [-0.44, -0.26, -0.08, 0.14]}, "conductivity_mass_in_electron_masses": {"300 K": [1.2, 1.2, 1.6, 2.6], "600 K": [1.9, 1.9, 2.1, 2.8], "900 K": [2.6, 2.6, 2.7, 3.2]}, "seebeck_mass_in_electron_masses": {"300 K": [0.88, 0.9, 1.1, 2.8], "600 K": [1.5, 1.5, 1.7, 2.5], "900 K": [1.9, 1.9, 2.0, 2.3]}, "highest_power_factor_over_relaxation_time_1e10_W_per_m_K2_s": {"300 K": 6.8, "600 K": 17, "900 K": 23}, "doping_at_that_power_factor_per_cm3": {"300 K": 1e+21, "600 K": 1e+21, "900 K": 1e+21}, "seebeck_coefficient_at_that_power_factor_microvolt_per_K": {"300 K": 80, "600 K": 129, "900 K": 163}, "with_a_coefficient_of_at_least_100_microvolt_per_K": {"highest_power_factor_over_relaxation_time_1e10_W_per_m_K2_s": {"300 K": 3.9}, "doping_at_that_power_factor_per_cm3": {"300 K": 3e+20}, "seebeck_coefficient_at_that_power_factor_microvolt_per_K": {"300 K": 100}}, "gap_of_these_bands_eV": 2.79}, "ground_state": {"method": "r²SCAN", "program": "dft", "energy_above_hull_meV_per_atom": 0, "magnetic_order": "none"}, "notes_on_the_results": {"notes": ["The bands are r²SCAN's, corrected by a fit to HSE06's own levels at 34 k-points. Near the edges the fit misses a point that is left out of it by about 2 meV, on average.", "The bands have a gap of 2.79 eV, against a gap of 2.10 eV in r²SCAN with spin–orbit coupling. HSE06 places f bands only roughly, so these results would be unreliable if the narrow f bands of La lay near a band edge, which this calculation doesn't tell.", "The sums count the calculated bands' states within 1.2 eV of the band edges, with BoltzTraP2's limit on the Fermi function's argument (fd._FD_XMAX) set to 60. For the second set, our script finds the mean squared velocity at each energy in bins of 0.005 meV, on up to eight randomly shifted k-meshes.", "BoltzTraP2 interpolated the bands from 225 k-points that symmetry leaves distinct, and misses further points near the edges by about 3 meV. The crystal's lattice planes lie up to 19.2 Å apart, so each k-point near a band edge was put on a line of 16 across the zone, at right angles to those planes. As a check, the sums were repeated with lines of half as many, and with a Fourier series that is smoother from one line to the next, each time with other random shifts. That changes the given tables of Seebeck coefficients and conductivities by 5% or less, with a coefficient's size taken as at least 86 μV/K and at most 500. Any that it changes by over 5%, or doesn't give, is null, as is an axis's coefficient wherever its conductivity is. So is any mass or power factor that rests on one, or itself changes by over 10%, or whose best doping isn't settled.", "The highest power factor is sought among the dopings of 10¹⁷ to 10²¹ per cm³ that give the coefficient the carriers' own sign, and leave the Fermi level within 0.5 eV of the gap. At 300, 600 and 900 K it is still rising at one of those limits. At 300 K its coefficient is under 100 μV/K in size, so the carriers' own conduction of heat would leave a poor thermoelectric."]}, "run_times": {"this_property": ["r²SCAN+SOC single point with band energies, 4 runs (32 atoms, 16 k-points): from 27 s (bands at 8 k-points) to 2.3 min (bands at 41 k-points) on 16 vCPUs (AMD EPYC), summing to 4.5 min.", "Gaussian-process model of a hybrid's correction to the bands, 3 runs: 1 s each on 4 vCPUs (Intel Xeon), summing to 3 s.", "HSE06+SOC single point with band energies, 5 runs (32 atoms, 9 k-points, bands at 6 k-points, light settings): 1.8 to 2.9 min each on 32 vCPUs, summing to 13 min.", "r²SCAN+SOC single point with band energies, 4 runs (32 atoms, 16 k-points): from 4.5 min to 5.6 min (both of those: bands at 47 k-points) on 16 vCPUs (Intel Xeon), summing to 19 min.", "BoltzTraP2, band interpolation and Boltzmann transport, 3 runs (32 atoms, 21 bands): from 12 s (124 irreducible k-points) to 26 s (225 irreducible k-points) on 4 vCPUs (AMD EPYC), summing to 61 s.", "Together these used 13 vCPU-hours."]}}